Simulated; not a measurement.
{"formula": "VBO3", "space_group": "R-3c", "property": "surface energy and band edges", "of": {"face": "(1 0 -1 4)", "termination": "O, with VBO at 0.80 Å beneath it as cut"}, "method": {"name": "r²SCAN+U (U = 1 eV on V) on a slab, with HSE06 for the band edges that are marked so", "program": "dft", "known_error": "Magnets with a gap are untested, and on ten faces of other crystals ionisation energies were on average 0.8 eV too low in r²SCAN and 0.4 eV off in HSE06, and up to 1.7 and 1.1 too low. No slab in those tests had a U."}, "notes": ["The slab was started in the crystal's magnetic order, and no other was tried at the face.", "The moments are sizes, for each element's outermost atoms, however deep those lie. Each is within a sphere whose radius is about 0.4 of its atom's shortest bond, so a change in that bond at the face changes the value by that alone.", "The cut breaks 12.0 V–O (2.03 Å) bonds per nm², for the two new faces together.", "The slab is bare and stoichiometric. A learned potential (PET-OMat) chose its cut and starting positions, from which r²SCAN+U relaxed it, with its middle held. A reconstruction may have been missed.", "The remaining notes are on the crystal's structure and ground state.", "The measured crystal that matches it was made under high pressure, and may be only metastable at normal pressure.", "In our tests on oxides, the gap in r²SCAN with a U missed measured ones by 0.5 eV on average, and was about as often too wide as too narrow.", "r²SCAN+U can choose the wrong magnetic order, or give one to a crystal that really has none."], "caution": "Some of these results are doubtful; see the notes after them.", "structure": {"cell": {"a": 4.628, "c": 14.55}, "sites": [["V", "6b", 0, 0, 0], ["B", "6a", 0, 0, 0.25], ["O", "18e", 0.2976, 0, 0.25]], "relaxed_in": "r²SCAN+U (U = 1 eV on V)", "starting_structure": "a measured one from the Crystallography Open Database", "slab": {"atoms": 60, "thickness_A": 16.2, "surface_cell": {"a": 4.63, "b": 7.22, "gamma": 90.0}}}, "values": {"surface_energy_J_per_m2": 1.04, "ionisation_energy_eV": 5.85, "electron_affinity_eV": 4.72, "ionisation_energy_hse06_eV": 6.84, "electron_affinity_hse06_eV": 4.02, "gap_at_face_eV": 1.13, "tensile_surface_stress_averaged_over_directions_N_per_m": 1.4, "outer_atoms_move_out_from_slab_middle_A": {"O": -0.05}, "moment_within_spheres_of_topmost_atoms_μB": {"V": 1.52}, "their_moment_within_spheres_in_the_crystal_μB": {"V": 1.61}}, "ground_state": {"method": "r²SCAN+U", "program": "dft", "energy_above_hull_meV_per_atom": 0, "magnetic_order": "ferromagnetic"}, "notes_on_the_results": {"notes": ["In HSE06 the crystal and the slab may have their open shells in different states, so its band edges are less sure.", "In the slab's middle, the orbitals that have a U started from the crystal's own filling. Near its faces they went on from a thinner slab's, which had started from that too. The free atoms were slightly shaken. Some or all of the outer V ions ended in another filling than the crystal's. The outer ions' other fillings weren't searched, and one may lie lower."]}, "run_times": {"this_property": ["The learned potential PET-OMat, first guess at the structure, which DFT may not use (10 atoms): 7 s on 4 vCPUs (Intel Xeon).", "The learned potential PET-OMat, screening and relaxations of candidate slabs, 3 runs (at most 96 atoms): from 1.8 min (1 face) to 5.2 min (13 faces) on 16 vCPUs (AMD EPYC), summing to 10 min.", "r²SCAN+U relaxation in a fixed cell, 10 runs (spin-polarised): from 15 s (10 atoms, 135 k-points, 5 steps) to 6.8 min (100 atoms, 12 k-points, cell with vacuum, 7 steps) on 16 vCPUs (AMD EPYC), summing to 21 min.", "r²SCAN+U single point, 2 runs (10 atoms, spin-polarised): 11 s (150 k-points) and 14 s (135 k-points) on 4 vCPUs (AMD EPYC).", "r²SCAN+U single point, 12 runs (spin-polarised): from 16 s (20 atoms, 84 k-points) to 6.2 min (100 atoms, 12 k-points, cell with vacuum) on 16 vCPUs (AMD EPYC), summing to 19 min.", "r²SCAN+U single point with band energies, 3 runs (spin-polarised, cell with vacuum): from 1.8 min (60 atoms, 15 k-points, bands at 29 k-points) to 6.5 min (100 atoms, 24 k-points, bands at 29 k-points) on 16 vCPUs (AMD EPYC), summing to 13 min.", "r²SCAN+U single point with band energies (10 atoms, 108 k-points, bands at 1 k-point, spin-polarised): 6 s on 4 vCPUs (AMD EPYC).", "HSE06 single point with band energies (10 atoms, 108 k-points, bands at 1 k-point, spin-polarised): 18 s on 16 vCPUs (Intel Xeon).", "HSE06 single point, 3 runs (6 k-points, spin-polarised, cell with vacuum): from 18 min (40 atoms) to 2.1 h (70 atoms) on 16 vCPUs (AMD EPYC), summing to 3.2 h.", "Together these used 69 vCPU-hours.", "These runs were for 3 cuts of its faces together."]}}